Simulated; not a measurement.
{"formula": "Pd2AgSb", "space_group": "Fm-3m", "property": "Mössbauer parameters", "of": {"nucleus": "121Sb"}, "method": {"name": "r²SCAN", "program": "dft", "known_error": "In our tests its isomer shifts missed 16 measured ones by 0.5 mm/s on average, and its quadrupole couplings missed 83 measured ones of various elements, three of them Sb's, by 10% in the median."}, "notes": ["The parameters are for atoms at rest. Velocities are for the γ ray of 37.13 keV.", "The isomer shift is against InSb, from the density at the nucleus by a straight line that is fitted to the measured shifts of 16 sites. In our tests that line put InSb itself at +0.47 mm/s, and not at zero. How well it ranks similar crystals hasn't been tested.", "The values leave out spin–orbit coupling."], "structure": {"cell": {"a": 6.496}, "sites": [["Pd", "8c", 0.25, 0.25, 0.25], ["Ag", "4a", 0, 0, 0], ["Sb", "4b", 0.5, 0.5, 0.5]], "relaxed_in": "r²SCAN", "starting_structure": "a calculated one from the Alexandria database"}, "values": {"sites": {"Sb": {"isomer_shift_mm_per_s": 0.06, "quadrupole_coupling_mm_per_s": 0}}}, "ground_state": {"method": "r²SCAN", "program": "dft", "energy_above_hull_meV_per_atom": 43, "magnetic_order": "none"}, "notes_on_the_results": {"notes": ["By Löwdin's projections, Sb's valence shell holds 1.66 s and 3.46 p electrons. These counts move charge from anions to cations, so they compare only between sites with like neighbours, and to about 0.03 electron. In a few test crystals an s electron was worth about −19 mm/s of shift, and a p electron +1."]}, "run_times": {"this_property": ["r²SCAN single point with electric field gradients, 2 runs (4 atoms): 10 s (18×18×18 k-mesh) and 22 s (24×24×24 k-mesh) on 4 vCPUs (AMD EPYC).", "r²SCAN single point (4 atoms, 15×15×15 k-mesh): 11 s on 4 vCPUs (AMD EPYC).", "Together these used 2.9 vCPU-minutes."]}}